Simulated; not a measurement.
{"formula": "Y2MnHfO6", "space_group": "P2_1/c", "property": "magnetic ground state among collinear orders", "method": {"name": "r²SCAN+U (U = 1.7 eV on Mn)", "program": "dft", "known_error": "On oxides and halides with a U in our tests, it told rightly whether a magnet has a net moment or is an antiferromagnet in 158 of 184, missed measured ordered moments by 0.3 μB on average, and gave an order to 10 of 11 that really have none. Its competing phases and elements may have used any of our builds. Put on one zero, their energies agreed within 0.13 meV per atom in nine of ten, but about one magnetic run in fifty ended in another state."}, "notes": ["The moments are spins alone, and a site's is that within a sphere whose radius is about 0.4 of its atom's shortest bond.", "A label such as O2 counts that element's sites, in the structure's order.", "The values with spin–orbit coupling rest on a further run, with no atom moved and the spins started along c. All the others leave it out.", "In our tests on oxides of divalent Mn or Ni, the gap in r²SCAN with a U was mostly too narrow, by up to 1.8 eV."], "caution": "Some of these results are doubtful; see the notes after them.", "values": {"magnetic_order": "antiferromagnetic", "kind_of_order_is_decided_in_this_method": true, "net_moment_μB_per_formula_unit": 0.0, "site_moments_μB": {"Mn": [4.19, -4.19], "O2": [0.03, -0.03]}, "with_spin_orbit": {"sizes_of_spin_moments_μB": {"Mn": 4.19}}, "without_it_on_the_same_k_points": {"sizes_of_spin_moments_μB": {"Mn": 4.19}}, "list_of_orders": [{"order": "the ground state's order (spins opposed in none of the Mn–Mn pairs at 5.44 Å, half at 5.60 Å, half at 5.70 Å and all at 5.73 Å)", "energy_meV_per_magnetic_atom": -1.7}, {"order": "spins opposed in all of the Mn–Mn pairs at 5.44 Å, none at 5.60 Å, all at 5.70 Å and none at 5.73 Å", "energy_meV_per_magnetic_atom": -1.4}, {"order": "spins opposed in all of the Mn–Mn pairs at 5.44 Å, all at 5.60 Å, none at 5.70 Å and none at 5.73 Å", "energy_meV_per_magnetic_atom": -1.0}, {"order": "spins opposed in all of the Mn–Mn pairs at 5.44 Å, half at 5.60 Å, half at 5.70 Å and none at 5.73 Å", "energy_meV_per_magnetic_atom": -1.0}, {"order": "parallel spins", "energy_meV_per_magnetic_atom": 0}]}, "structure": {"cell": {"a": 5.441, "b": 5.735, "c": 9.631, "beta": 122.97}, "sites": [["Y", "4e", 0.2187, 0.0626, 0.7432], ["Mn", "2a", 0, 0, 0], ["Hf", "2d", 0.5, 0, 0.5], ["O", "4e", 0.1319, 0.1892, 0.437], ["O", "4e", 0.2322, 0.7045, 0.4182], ["O", "4e", 0.4014, 0.0675, 0.2616]], "relaxed_in": "r²SCAN+U (U = 1.7 eV on Mn)", "starting_structure": "a calculated one from the Open Quantum Materials Database"}, "ground_state": {"method": "r²SCAN+U", "program": "dft", "energy_above_hull_meV_per_atom": 42}, "notes_on_the_results": {"notes": ["By their coarse meshes of k-points, the list's energies can be several meV off.", "Spins are parallel out to 5.44 Å, and opposed in half of the Mn–Mn pairs at 5.60 Å and in half at 5.70 Å. The spins form (010) layers 2.9 Å apart, two up and two down.", "This is the lowest state found from eight collinear starts. The list's distances and energies, per Mn, are from rougher runs with fewer k-points, on the structure relaxed from parallel spins. With the full k-points, and relaxed only where that promised a gain, this state lies 1.8 meV per Mn below parallel spins. Relaxing this order promised next to no gain, so its structure is the one to which the parallel start relaxed. The list leaves out further states, from −0.9 up."]}}